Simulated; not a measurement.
{"formula": "Ba2Zn2Bi2O", "space_group": "P6_3/mmc", "property": "surface energy and work function", "of": {"face": "(0 0 0 1)", "terminations": ["BaO, with Zn at 2.00 Å beneath it as cut", "Zn, with Bi at 0.79 Å beneath it as cut"]}, "method": {"name": "r²SCAN+rVV10 on a slab", "program": "dft", "known_error": "In our r²SCAN tests, work functions were 0.2 eV too low on average and up to 0.7 (37 faces of 16 crystals), and five elements' mean surface energies within 21% of measurement; compounds' are untested."}, "notes": ["The surface stress is rough: in our test on one face of a metal, it went from 0.8 to 1.9 N/m with the mesh and the thickness.", "The cut breaks 15.9 Ba–Bi (3.88 Å), 15.9 Ba–Zn (3.35 Å) and 5.3 Zn–O (2.00 Å) bonds per nm², for the two new faces together.", "The slab's two sides differ, so its energy and stress are their means, and any pair of numbers is in the order of the terminations.", "The slab is bare and stoichiometric. A learned potential (PET-OMat) chose its cut and starting positions, from which r²SCAN+rVV10 relaxed it, with its middle held. A reconstruction may have been missed, and no other thickness was tried.", "The values leave out spin–orbit coupling.", "The remaining notes are on the crystal's structure and ground state.", "Without spin–orbit coupling, the gap in r²SCAN+rVV10 of a compound of Pb, Bi or Po can be far wider than the real one, as it is in PbTe and Bi₂Te₃."], "values": {"mean_surface_energy_J_per_m2": 0.68, "work_function_eV": [1.61, 4.84], "mean_tensile_surface_stress_averaged_over_directions_N_per_m": 1.0, "outer_atoms_move_out_from_slab_middle_A": [{"Ba": -0.04, "O": 0.0}, {"Zn": -0.45}]}, "structure": {"cell": {"a": 4.666, "c": 20.284}, "sites": [["Ba", "2a", 0, 0, 0], ["Ba", "2b", 0, 0, 0.25], ["Zn", "4f", "1/3", "2/3", 0.1515], ["Bi", "4f", "1/3", "2/3", 0.6126], ["O", "2c", "1/3", "2/3", 0.25]], "relaxed_in": "r²SCAN+rVV10", "starting_structure": "a guess, made by putting other elements into another crystal's structure, and relaxing or resizing it with learned potentials", "slab": {"atoms": 14, "thickness_A": 20.3, "surface_cell": {"a": 4.67, "b": 4.67, "gamma": 120.0}}}, "ground_state": {"method": "r²SCAN+rVV10", "program": "dft", "energy_above_hull_meV_per_atom": 0, "magnetic_order": "none"}, "run_times": {"this_property": ["The learned potential PET-OMat, first guess at the structure, which DFT may not use (14 atoms): 7 s on 4 vCPUs (AMD EPYC).", "The learned potential PET-OMat, screening and relaxations of candidate slabs, 3 runs (at most 112 atoms): from 44 s (1 face) to 3.6 min (15 faces) on 16 vCPUs, summing to 7.0 min.", "r²SCAN+rVV10 relaxation in a fixed cell, 5 runs (cell with vacuum): from 30 s (14 atoms, 64 k-points, 6 steps) to 6.8 min (84 atoms, 8 k-points, 8 steps) on 16 vCPUs (Intel Xeon), summing to 19 min.", "r²SCAN+rVV10 single point, 8 runs: from 14 s (14 atoms, 576 k-points) to 7.8 min (84 atoms, 18 k-points, cell with vacuum) on 16 vCPUs (Intel Xeon), summing to 20 min.", "r²SCAN+rVV10 single point with band energies, 2 runs (cell with vacuum): 3.8 min (42 atoms, 36 k-points, bands at 13 k-points) and 8.0 min (84 atoms, 18 k-points, bands at 10 k-points) on 16 vCPUs (Intel Xeon).", "Together these used 15 vCPU-hours.", "These runs were for 5 cuts of its faces together."]}}